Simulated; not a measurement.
{"formula": "K2NdP2S7", "space_group": "P2_1/c", "property": "electric field gradients and quadrupole couplings", "method": {"name": "r²SCAN+rVV10", "program": "our DFT code", "known_error": "In our tests on 74 crystals, 83 quadrupole couplings of various elements lay typically 10% from the measured ones, and within 25% four times in five, though small ones can be far off."}, "notes": ["The gradients are for atoms at rest. Vzz is the tensor's principal value of largest size. A coupling is the size of eQVzz/h, for the isotope's tabulated quadrupole moment Q (Stone, IAEA, INDC(NDS)-0833, 2021). A site's number counts its element's sites in the structure's order.", "Any hyperfine field from the 4f moments of Nd is left out.", "The remaining notes are on the crystal's structure and ground state.", "Nd is calculated as trivalent, with its 4f electrons held in the core, so their moment and levels are left out. Its PAW file is pslibrary's, regenerated with an added f projector that was set by agreement with VASP.", "The gap in r²SCAN+rVV10 is usually too narrow, but the 4f levels that are left out, above all Pr's and Tb's, can really lie inside a wide gap, and make the real one narrower still."], "caution": "Some of these results are doubtful; see the notes after them.", "values": {"sites": {"K1": {"Vzz_1e21_V_per_m2": 1.15, "asymmetry": 0.5, "Vzz_axis": "at 87° to its shortest bond (to S)", "isotope": "39K", "quadrupole_coupling_size_MHz": 1.68, "highest_NQR_line_MHz": 0.873}, "K2": {"Vzz_1e21_V_per_m2": 1.34, "asymmetry": 0.29, "Vzz_axis": "at 87° to its shortest bond (to S)", "isotope": "39K", "quadrupole_coupling_size_MHz": 1.95, "highest_NQR_line_MHz": 0.988}, "Nd": {"Vzz_1e21_V_per_m2": null}, "P1": {"Vzz_1e21_V_per_m2": 1.25, "asymmetry": 0.82}, "P2": {"Vzz_1e21_V_per_m2": 1.19, "asymmetry": 0.88}, "S1": {"Vzz_1e21_V_per_m2": 17.4, "asymmetry": 0.15, "isotope": "33S", "quadrupole_coupling_size_MHz": 29.2, "highest_NQR_line_MHz": 14.7}, "S2": {"Vzz_1e21_V_per_m2": 17.4, "asymmetry": 0.2, "isotope": "33S", "quadrupole_coupling_size_MHz": 29.2, "highest_NQR_line_MHz": 14.7}, "S3": {"Vzz_1e21_V_per_m2": 17.4, "asymmetry": 0.19, "isotope": "33S", "quadrupole_coupling_size_MHz": 29.3, "highest_NQR_line_MHz": 14.7}, "S4": {"Vzz_1e21_V_per_m2": 17.7, "asymmetry": 0.28, "isotope": "33S", "quadrupole_coupling_size_MHz": 29.7, "highest_NQR_line_MHz": 15.1}, "S5": {"Vzz_1e21_V_per_m2": 16.7, "asymmetry": 0.26, "isotope": "33S", "quadrupole_coupling_size_MHz": 28.1, "highest_NQR_line_MHz": 14.2}, "S6": {"Vzz_1e21_V_per_m2": 17.6, "asymmetry": 0.16, "isotope": "33S", "quadrupole_coupling_size_MHz": 29.5, "highest_NQR_line_MHz": 14.8}, "S7": {"Vzz_1e21_V_per_m2": 18.5, "asymmetry": 0.2, "isotope": "33S", "quadrupole_coupling_size_MHz": 31.0, "highest_NQR_line_MHz": 15.6}}}, "structure": {"cell": {"a": 8.94, "b": 6.816, "c": 20.722, "beta": 107.63}, "sites": [["K", "4e", 0.1599, 0.0277, 0.3092], ["K", "4e", 0.2497, 0.5068, 0.4918], ["Nd", "4e", 0.339, 0.0295, 0.6506], ["P", "4e", 0.0411, 0.0081, 0.455], ["P", "4e", 0.4283, 0.5137, 0.3315], ["S", "4e", 0.041, 0.2396, 0.5991], ["S", "4e", 0.0688, 0.7439, 0.0986], ["S", "4e", 0.2111, 0.0112, 0.7622], ["S", "4e", 0.2745, 0.0302, 0.4936], ["S", "4e", 0.4131, 0.072, 0.2204], ["S", "4e", 0.4345, 0.7446, 0.394], ["S", "4e", 0.4803, 0.2273, 0.8918]], "relaxed_in": "r²SCAN+rVV10", "starting_structure": "a measured one from the Crystallography Open Database"}, "ground_state": {"method": "r²SCAN+rVV10", "program": "our DFT code", "energy_above_hull_meV_per_atom": 0, "magnetic_order_without_4f_moments": "none"}, "notes_on_the_results": {"notes": ["In 10²¹ V/m², Vzz comes out as −8.56 (asymmetry 0.53) at Nd. That isn't given as a value, since the 4f electrons are frozen as a round shell, which leaves out their own gradient.", "Where the asymmetry is near 1, Vzz's sign and axis say little.", "The remaining notes are on the crystal's structure and ground state.", "Learned potentials relaxed some other structures of this formula and put them higher, and DFT didn't calculate them, so one may still be lower."]}, "run_times": {"this_property": ["Our DFT code, r²SCAN+rVV10 single point with electric field gradients (48 atoms, 40 k-points): 43 s on 16 vCPUs (AMD EPYC)."]}}